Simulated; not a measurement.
{"formula": "Na2NpVO6", "space_group": "C2/m", "property": "relaxed structure and formation energy", "method": {"name": "r²SCAN", "program": "dft", "known_error": "On compounds of Pa to Cm in our tests, with or without rVV10, it missed over 50 measured formation enthalpies by 0.07 to 0.08 eV per atom and 147 volumes by 2.2% on average."}, "notes": ["A learned potential took the relaxation's first steps, and DFT finished it. No distortion of lower symmetry was looked for, except any that an order of spins or orbitals brings, so the crystal may be unstable against one.", "The values with spin–orbit coupling rest on a further run, with no atom moved and the spins started along c. All the others leave it out. With Pa to Cm we haven't tested the coupling's effect on the formation energy against measurement, and it can differ much between functionals and between programs.", "The hull is built from a list of measured and predicted phases of these elements, in the same method. Most of those were relaxed by a learned potential and then loosely by DFT, which in a few left the potential's cell as it was.", "In our tests the cohesive energies of 22 transition metals missed by 0.4 eV per atom on average, and a compound carries its elements' errors in proportion.", "In our tests the cohesive energies of Th to Cm missed by up to 1 eV per atom.", "A label such as O1 counts that element's sites, in the structure's order.", "The formation energy is relative to bcc Na, α-Np, bcc V and O₂ molecules.", "Our list of phases has no other structure of this formula, so none was compared.", "A partly filled 5f shell has several states in r²SCAN, and a calculation can end in one that is up to 0.1 eV per atom above the lowest, with another gap and another ranking of the magnetic orders.", "The moments on neptunium are the spins alone, without the orbital moment, which opposes the spin and is usually as large or larger. The real moments on neptunium, and their order, may be quite different, or they may vanish.", "Neptunium has no stable isotope, so this crystal is radioactive.", "Its gap is called direct or indirect in the zone of the magnetic cell, which is twice as large as the crystal's primitive cell and folds its bands. r²SCAN puts the filled 5f levels of neptunium too high and the empty ones too low, so the real gap may be much wider than r²SCAN's, as it was by 1.5 to 2 eV in our tests of three dioxides.", "r²SCAN can choose the wrong magnetic order, or give one to a crystal that really has none."], "caution": "Some of these results are doubtful; see the notes after them.", "structure": {"cell": {"a": 9.469, "b": 5.6, "c": 5.52, "beta": 124.77}, "sites": [["Na", "4i", 0.2524, 0, 0.7656], ["Np", "2a", 0, 0, 0], ["V", "2d", 0, 0.5, 0.5], ["O", "4i", 0.2731, 0, 0.3585], ["O", "8j", 0.046, 0.2513, 0.7948]], "relaxed_in": "r²SCAN", "before_relaxation": {"source": "a calculated one from the Alexandria database", "space_group": "C2/m", "cell": {"a": 9.599, "b": 5.682, "c": 5.6, "beta": 124.92}, "sites": [["Na", "4i", 0.2521, 0, 0.7641], ["Np", "2a", 0, 0, 0], ["V", "2d", 0, 0.5, 0.5], ["O", "4i", 0.2698, 0, 0.3522], ["O", "8j", 0.0438, 0.2505, 0.7934]]}}, "values": {"formation_energy_eV_per_atom": -2.631, "energy_above_hull_meV_per_atom": 114, "cohesive_energy_eV_per_atom": 5.45, "band_gap_eV": 0.68, "gap_is_direct": false, "least_direct_gap_eV": 0.8, "density_g_per_cm3": 5.94, "volume_Å3_per_atom": 12.02, "magnetic_order": "antiferromagnetic", "kind_of_order_is_decided_in_this_method": false, "net_moment_μB_per_formula_unit": 0.0, "formation_energy_with_spin_orbit_eV_per_atom": -2.659, "band_gap_with_spin_orbit_eV": 0.61, "dimensions_of_bonding": 3, "is_polar": false, "nearest_neighbours_Å": {"V–O": 1.82, "Np–O": 2.0, "Na–O": 2.36}, "neighbours": {"Na": "12 O (5 at 2.36 to 2.49 and 7 at 2.86 to 3.17 Å) [distorted NaO₁₂ cuboctahedron]", "Np": "6 O (4 at 2.00 and 2 at 2.18 Å) [NpO₆ octahedron]", "V": "6 O (2 at 1.82 and 4 at 1.99 Å) [VO₆ octahedron]", "O1": "1 V at 1.82 Å, 1 Np at 2.18 Å and 3 Na (1 at 2.36 and 2 at 2.86 Å)", "O2": "1 V at 1.99 Å, 1 Np at 2.00 Å and 4 Na (2 at 2.49, 1 at 3.03 and 1 at 3.09 Å)"}, "shortest_distances_of_other_pairs_Å": {"Na–Np": 3.3, "Na–V": 3.33, "Na–Na": 3.83, "Np–V": 3.89}, "lowest_mixture_of_other_formulas": [{"formula": "Na4V2O7", "space_group": "C2/c", "share_of_atoms": 0.325, "formation_energy_eV_per_atom": -2.414, "structure_is_from": "the Materials Project"}, {"formula": "Na2Np2O7", "space_group": "C2/m", "share_of_atoms": 0.275, "formation_energy_eV_per_atom": -2.841, "structure_is_by_analogy": true}, {"formula": "NaVO3", "space_group": "C2/c", "share_of_atoms": 0.25, "formation_energy_eV_per_atom": -2.502, "structure_is_from": "the Materials Project"}, {"formula": "NpO2", "space_group": "Fm-3m", "share_of_atoms": 0.15, "formation_energy_eV_per_atom": -3.689, "structure_is_from": "the Materials Project"}], "energy_above_that_mixture_meV_per_atom": 114}, "notes_on_the_results": {"notes": ["Through its 12 O, Na shares faces with 6 Na, 4 Np and 4 V, and corners with 12 Na. Through its 6 O, Np shares faces with 8 Na, and corners with 6 V. Through its 6 O, V shares faces with 8 Na, and corners with 6 Np.", "The magnetic order is undecided, since the lowest states are too close to rank with confidence.", "The gap depends on the order: in r²SCAN and on the same k-points, another state, with a net moment of 2.0 μB per formula unit, has a gap that is 0.55 eV narrower."]}, "run_times": {"relaxation_and_ground_state": ["The learned potential PET-OMat, first guess at the structure, which DFT may not use (10 atoms): 8 s on 4 vCPUs (AMD EPYC).", "r²SCAN single point, 7 runs (10 atoms): from 17 s (144 k-points, light settings) to 40 s (192 k-points, spin-polarised, light settings) on 4 vCPUs (Intel Xeon), summing to 3.8 min.", "r²SCAN single point, 20 runs (spin-polarised): from 13 s (20 atoms, 72 k-points, light settings) to 1.7 min (20 atoms, 192 k-points) on 16 vCPUs, summing to 10 min.", "r²SCAN relaxation, 3 runs (spin-polarised): from 59 s (10 atoms, 144 k-points, 6 steps) to 4.8 min (20 atoms, 192 k-points, 6 steps) on 16 vCPUs (Intel Xeon), summing to 7.0 min.", "r²SCAN single point with band energies, 4 runs (20 atoms, spin-polarised): from 39 s (60 k-points, bands at 15 k-points) to 2.3 min (192 k-points, bands at 275 k-points) on 16 vCPUs (Intel Xeon), summing to 6.0 min.", "r²SCAN+SOC single point with band energies (20 atoms, 60 k-points, bands at 15 k-points): 4.0 min on 16 vCPUs (Intel Xeon).", "Together these used 7.5 vCPU-hours."]}}